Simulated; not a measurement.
{"formula": "C10H11BrN3O3Re", "space_group": "P-1", "property": "orbital make-up of the electronic states", "method": {"name": "r²SCAN+rVV10, with Löwdin's projections of the states", "program": "our DFT code", "known_error": "In our tests on 61 crystals, our DFT code and VASP agreed within 0.05 eV on a centre and 1 point on a share nine times in ten, but another choice of orbitals often changes a share by 10 to 60% of itself, and typically moves a centre by 0.1 eV, or by 0.3 for an early metal's d and 0.7 for a metal's p."}, "notes": ["Our DFT code projects the states on free atoms' orbitals, made orthogonal by Löwdin's method, and our own script averages over energy, so counts and shares are approximate.", "A shell's centre is the mean energy of the middle 80% of its filled states, over all its element's atoms, and its marks are the means around their 10% and 90% points. Its count includes its share of the bonds, so a formally empty shell has one too.", "Energies are from the valence-band top, and states are counted down to −12 eV. A shell may have gaps between its marks, so its centre is a mean and needn't be a level. Weight in a distant band can pull a mark far out, and the centre too.", "The shares of the highest filled and the lowest empty state are means over any states that are degenerate with them. Those within 0.3 eV can differ, since a flatter band nearby can outweigh that state.", "The rest of the states lies in shells that aren't named, such as most elements' outer s, or in no orbital, as between the atoms. Most metals' empty p shells aren't projected on, so their neighbours' counts and shares take in part of that weight.", "These states are calculated without spin–orbit coupling, which would split Br 4p and Re 5d.", "The remaining notes are on the crystal's structure and ground state.", "In a crystal of molecules, the gap in r²SCAN+rVV10 was typically 35 to 45% narrower than by G₀W₀ in our tests."], "caution": "Some of these results are doubtful; see the notes after them.", "structure": {"cell": {"a": 7.532, "b": 8.985, "c": 10.652, "alpha": 103.7, "beta": 110.49, "gamma": 100.04}, "sites": [["Re", "2i", 0.0291, 0.298, 0.1566], ["C", "2i", 0.0191, 0.2749, 0.5632], ["C", "2i", 0.0195, 0.2651, 0.9709], ["C", "2i", 0.1065, 0.3527, 0.4901], ["C", "2i", 0.1301, 0.8564, 0.5359], ["C", "2i", 0.1767, 0.6031, 0.8862], ["C", "2i", 0.2262, 0.9666, 0.8005], ["C", "2i", 0.2219, 0.501, 0.2206], ["C", "2i", 0.2802, 0.4941, 0.5509], ["C", "2i", 0.2746, 0.9697, 0.5136], ["C", "2i", 0.3723, 0.118, 0.8294], ["O", "2i", 0.0103, 0.2374, 0.8566], ["O", "2i", 0.3032, 0.5427, 0.912], ["O", "2i", 0.3363, 0.624, 0.2584], ["N", "2i", 0.0147, 0.2751, 0.3519], ["N", "2i", 0.1291, 0.856, 0.665], ["N", "2i", 0.176, 0.9266, 0.8939], ["H", "2i", 0.0574, 0.3125, 0.6754], ["H", "2i", 0.2431, 1.0094, 0.9932], ["H", "2i", 0.2655, 0.572, 0.4858], ["H", "2i", 0.2433, 0.9331, 0.4012], ["H", "2i", 0.2685, 0.0927, 0.5453], ["H", "2i", 0.3045, 0.5622, 0.6575], ["H", "2i", 0.3071, 0.1873, 0.7639], ["H", "2i", 0.4119, 0.4553, 0.5583], ["H", "2i", 0.4246, 0.9673, 0.5731], ["H", "2i", 0.4226, 0.1891, 0.9399], ["H", "2i", 0.4989, 0.0953, 0.8088], ["Br", "2i", 0.3189, 0.1586, 0.2277]], "relaxed_in": "r²SCAN+rVV10", "starting_structure": "a measured one from the Crystallography Open Database"}, "values": {"filled_shells": {"Re 5d": {"electrons_per_atom": 5.8, "centre_eV": -2.28, "lower_mark_eV": -7.3, "upper_mark_eV": -0.1}, "C 2p": {"electrons_per_atom": 2.6, "centre_eV": -5.41, "lower_mark_eV": -8.4, "upper_mark_eV": -2.3}, "O 2p": {"electrons_per_atom": 4.5, "centre_eV": -5.73, "lower_mark_eV": -8.5, "upper_mark_eV": -2.3}, "N 2p": {"electrons_per_atom": 3.4, "centre_eV": -5.71, "lower_mark_eV": -10.4, "upper_mark_eV": -1.7}, "H 1s": {"electrons_per_atom": 0.6, "centre_eV": -5.58, "lower_mark_eV": -9.2, "upper_mark_eV": -3.5}, "Br 4p": {"electrons_per_atom": 5.6, "centre_eV": -1.4, "lower_mark_eV": -2.5, "upper_mark_eV": -0.2}}, "shares_within_0.3_eV_of_the_valence_band_top_percent": {"Re 5d": 43, "Br 4p": 21, "O 2p": 16, "C 2p": 15, "N 2p": 3, "H 1s": 1, "the rest": 1}, "shares_within_0.3_eV_of_the_conduction_band_bottom_percent": {"C 2p": 58, "N 2p": 25, "H 1s": 6, "O 2p": 3, "Br 4p": 2, "Re 5d": 1, "the rest": 5}, "shares_of_the_highest_filled_state_percent": {"Re 5d": 42, "Br 4p": 24, "O 2p": 15, "C 2p": 13, "N 2p": 3, "H 1s": 1, "the rest": 1}, "shares_of_the_lowest_empty_state_percent": {"C 2p": 55, "N 2p": 27, "H 1s": 6, "O 2p": 4, "Br 4p": 3, "Re 5d": 1, "the rest": 4}}, "ground_state": {"method": "r²SCAN+rVV10", "program": "our DFT code", "energy_above_hull_meV_per_atom": 192, "magnetic_order": "none"}, "notes_on_the_results": {"notes": ["What a shell has below the lowest energy that is counted, as in the 2s bands of N, O and F, is left out, so its count can be short. That limit may run through a band here, so the marks and centres of N 2p may depend on it.", "The remaining notes are on the crystal's structure and ground state.", "Its volume ends 6% smaller than in the measured structure from which it began. The calculation leaves out thermal and zero-point expansion."]}, "run_times": {"this_property": ["Our DFT code, r²SCAN+rVV10 single point with density of states (58 atoms, 36 k-points, 336-point k-mesh for the density of states): 3.7 min on 16 vCPUs (Intel Xeon)."]}}